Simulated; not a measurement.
{"material": "amorphous Al₀.₆Sm₀.₄O₁.₅ on GaN", "family": "amorphous insulators on GaN and silicon carbide", "design": {"channel": "GaN", "host": "Al", "guest": "Sm", "share": 0.4, "nitrogen": 0}, "what": "one periodic stack of amorphous Al₀.₆Sm₀.₄O₁.₅ and GaN(0001), with two interfaces", "formula": "Al29Ga120Sm19H18N120O81", "method": "Quenched from the melt with the learned potential PET-MAD, and partly relaxed in r²SCAN (our DFT code) with the channel's inner planes held. The barriers use this stack's line-up, HSE06 edges for the channel, and dielectric-dependent PBE0 edges for the vibrating glass. The channel is two mirrored halves, whose backs are capped with hydrogen and face each other across a gap.", "check_against_measurements": {"summary": "Barriers for holes were compared with 18 photoemission values from three groups, mostly of simple oxides on GaN. A change of insulator within one group's values was 0.63 eV off, against 1.03 eV for predicting no change, but among the metal oxides alone it was hardly better than predicting no change. Barriers for electrons failed the same check (1.6 eV off, no better than no change), and oxynitrides, the interface's own dipole and the other properties are unchecked.", "properties": {"barrier for holes": {"bar": "missed, with an error in a change of 0.63 eV, where 0.5 was allowed and predicting no change gives 1.03", "least_change_taken_as_resolved": "0.65 eV"}}, "failed": {"barrier for electrons": "an error in a change of 1.63 eV, against a bar of 0.50 and 1.60 for predicting no change"}}, "known_limit": "Against 12 measured cases on GaN and SiC, ten of this method's conduction edges were within about 0.8 eV, as often high as low. MgO's was about 3 eV too low, and that of an oxide of Al and Ti 1.5 eV too high. So a change in the barrier for electrons between insulators was no better than predicting none. Where our DFT code holds a lanthanide's 4f shell in the core, it uses pslibrary's PAW files with an added f projector. That projector was set by agreement with VASP, so a repeat in VASP isn't wholly independent.", "caveats": ["The learned potential treated Sm as Y. DFT has Sm with its 4f shell in the core, so the edges leave out any 4f levels.", "By our own rule, a cell is partly crystallised if its cations' strongest Bragg peak is over half a perfect crystal's. Glassy ones have 0.15 to 0.4 of it, and some lie between.", "The hybrid's gaps of these glasses can miss those of real films by about 2 eV either way. Silica's is 9.9 eV against a measured 8.9 (Afanas'ev and Stesmans, 2000), and MgO's barriers on GaN are 2.3 eV for holes and 0.1 for electrons, against a measured 1.2 and 2.8 (Supardan and colleagues, 2019)."], "against_photoemission": "This very pair wasn't compared. In the check's Al₂O₃ on GaN, the insulator's conduction edge over the channel's valence edge is 0.13 eV above the median of 3 series of measurements (whose values span 0.8 eV), and the barrier for holes is within 0.1 eV of the median of 2 series of measurements (whose values span 0.8 eV). In the check's Al₀.₆₄Ti₀.₃₆O₁.₆₈ on GaN, the insulator's conduction edge over the channel's valence edge is 1.55 eV above one group's measured value, and the barrier for holes is 0.66 eV above one group's measured value. This design may miss by another amount.", "quench_ps": 13.8, "partly_crystallised": false, "strongest_bragg_peak_of_the_cations": 0.182, "barriers_ev": {"electrons": 2.094, "holes": 0.945}, "r2scan_gap_at_one_k_point_ev": 1.956, "largest_force_left_ev_angstrom": 0.297, "structure_from_learned_potential": {"lattice_angstrom": [[9.567, 5.524, 0.0], [-9.567, 5.524, 0.0], [0.0, 0.0, 46.564]], "sites_fractional": [["Ga", 0.0021, 0.4954, 0.6036], ["Ga", 0.1698, 0.8276, 0.6046], ["Ga", 0.007, 0.0033, 0.6031], ["Ga", 0.1724, 0.3308, 0.6002], ["Ga", 0.3338, 0.6631, 0.6009], ["Ga", 0.3335, 0.1642, 0.6016], ["Ga", 0.5004, 0.5057, 0.6025], ["Ga", 0.6697, 0.8376, 0.6006], ["Ga", 0.4964, 0.9936, 0.6042], ["Ga", 0.6669, 0.3405, 0.6013], ["Ga", 0.8334, 0.662, 0.5956], ["Ga", 0.8337, 0.1661, 0.6053], ["N", 0.1663, 0.6626, 0.5888], ["N", 0.3317, 0.9961, 0.5892], ["N", 0.1695, 0.1635, 0.5873], ["N", 0.3352, 0.5005, 0.5872], ["N", 0.4996, 0.8327, 0.5882], ["N", 0.4968, 0.3355, 0.5887], ["N", 0.6696, 0.6683, 0.5879], ["N", 0.8393, 0.0029, 0.5892], ["N", 0.6634, 0.1662, 0.5908], ["N", 0.8401, 0.4997, 0.587], ["N", 0.0031, 0.832, 0.5905], ["N", 0.0014, 0.3288, 0.5891], ["Ga", 0.1661, 0.6659, 0.547], ["Ga", 0.3334, 0.9993, 0.5472], ["Ga", 0.1673, 0.1664, 0.5461], ["Ga", 0.3335, 0.5002, 0.546], ["Ga", 0.4994, 0.8337, 0.5465], ["Ga", 0.4991, 0.3336, 0.5467], ["Ga", 0.6655, 0.6666, 0.5457], ["Ga", 0.8349, 0.0017, 0.5472], ["Ga", 0.6662, 0.1657, 0.5478], ["Ga", 0.8347, 0.4986, 0.5454], ["Ga", 0.0026, 0.8352, 0.5468], ["Ga", 0.9996, 0.3323, 0.5472], ["N", 0.0, 0.5, 0.533], ["N", 0.1667, 0.8333, 0.533], ["N", 0.0, 0.0, 0.533], ["N", 0.1667, 0.3333, 0.533], ["N", 0.3333, 0.6667, 0.533], ["N", 0.3333, 0.1667, 0.533], ["N", 0.5, 0.5, 0.533], ["N", 0.6667, 0.8333, 0.533], ["N", 0.5, 0.0, 0.533], ["N", 0.6667, 0.3333, 0.533], ["N", 0.8333, 0.6667, 0.533], ["N", 0.8333, 0.1667, 0.533], ["Ga", 0.0, 0.5, 0.491], ["Ga", 0.1667, 0.8333, 0.491], ["Ga", 0.0, 0.0, 0.491], ["Ga", 0.1667, 0.3333, 0.491], ["Ga", 0.3333, 0.6667, 0.491], ["Ga", 0.3333, 0.1667, 0.491], ["Ga", 0.5, 0.5, 0.491], ["Ga", 0.6667, 0.8333, 0.491], ["Ga", 0.5, 0.0, 0.491], ["Ga", 0.6667, 0.3333, 0.491], ["Ga", 0.8333, 0.6667, 0.491], ["Ga", 0.8333, 0.1667, 0.491], ["N", 0.1667, 0.6667, 0.4773], ["N", 0.3333, 1.0, 0.4773], ["N", 0.1667, 0.1667, 0.4773], ["N", 0.3333, 0.5, 0.4773], ["N", 0.5, 0.8333, 0.4773], ["N", 0.5, 0.3333, 0.4773], ["N", 0.6667, 0.6667, 0.4773], ["N", 0.8333, 1.0, 0.4773], ["N", 0.6667, 0.1667, 0.4773], ["N", 0.8333, 0.5, 0.4773], ["N", 0.0, 0.8333, 0.4773], ["N", 1.0, 0.3333, 0.4773], ["Ga", 0.1667, 0.6667, 0.4352], ["Ga", 0.3333, 1.0, 0.4352], ["Ga", 0.1667, 0.1667, 0.4352], ["Ga", 0.3333, 0.5, 0.4352], ["Ga", 0.5, 0.8333, 0.4352], ["Ga", 0.5, 0.3333, 0.4352], ["Ga", 0.6667, 0.6667, 0.4352], ["Ga", 0.8333, 1.0, 0.4352], ["Ga", 0.6667, 0.1667, 0.4352], ["Ga", 0.8333, 0.5, 0.4352], ["Ga", 0.0, 0.8333, 0.4352], ["Ga", 1.0, 0.3333, 0.4352], ["N", 0.0, 0.5, 0.4215], ["N", 0.1667, 0.8333, 0.4215], ["N", 0.0, 0.0, 0.4215], ["N", 0.1667, 0.3333, 0.4215], ["N", 0.3333, 0.6667, 0.4215], ["N", 0.3333, 0.1667, 0.4215], ["N", 0.5, 0.5, 0.4215], ["N", 0.6667, 0.8333, 0.4215], ["N", 0.5, 0.0, 0.4215], ["N", 0.6667, 0.3333, 0.4215], ["N", 0.8333, 0.6667, 0.4215], ["N", 0.8333, 0.1667, 0.4215], ["Ga", 0.0, 0.5, 0.3795], ["Ga", 0.1667, 0.8333, 0.3795], ["Ga", 0.0, 0.0, 0.3795], ["Ga", 0.1667, 0.3333, 0.3795], ["Ga", 0.3333, 0.6667, 0.3795], ["Ga", 0.3333, 0.1667, 0.3795], ["Ga", 0.5, 0.5, 0.3795], ["Ga", 0.6667, 0.8333, 0.3795], ["Ga", 0.5, 0.0, 0.3795], ["Ga", 0.6667, 0.3333, 0.3795], ["Ga", 0.8333, 0.6667, 0.3795], ["Ga", 0.8333, 0.1667, 0.3795], ["N", 0.1667, 0.6667, 0.3657], ["N", 0.3333, 1.0, 0.3657], ["N", 0.1667, 0.1667, 0.3657], ["N", 0.3333, 0.5, 0.3657], ["N", 0.5, 0.8333, 0.3657], ["N", 0.5, 0.3333, 0.3657], ["N", 0.6667, 0.6667, 0.3657], ["N", 0.8333, 1.0, 0.3657], ["N", 0.6667, 0.1667, 0.3657], ["N", 0.8333, 0.5, 0.3657], ["N", 0.0, 0.8333, 0.3657], ["N", 1.0, 0.3333, 0.3657], ["H", 0.3333, 1.0, 0.3438], ["H", 0.1667, 0.1667, 0.3438], ["H", 0.3333, 0.5, 0.3438], ["H", 0.5, 0.8333, 0.3438], ["H", 0.6667, 0.6667, 0.3438], ["H", 0.6667, 0.1667, 0.3438], ["H", 0.8333, 0.5, 0.3438], ["H", 0.0, 0.8333, 0.3438], ["H", 1.0, 0.3333, 0.3438], ["Ga", 0.9994, 0.5097, 0.9959], ["Ga", 0.1658, 0.8354, 0.004], ["Ga", 0.0089, 0.0065, 0.9965], ["Ga", 0.177, 0.3471, 1.0], ["Ga", 0.3295, 0.6734, 0.0005], ["Ga", 0.3353, 0.1722, 0.001], ["Ga", 0.5088, 0.5082, 0.9999], ["Ga", 0.6598, 0.8336, 0.9977], ["Ga", 0.499, 0.0039, 0.9995], ["Ga", 0.671, 0.3408, 0.0008], ["Ga", 0.8362, 0.6818, 0.9993], ["Ga", 0.8365, 0.171, 0.0067], ["N", 0.1604, 0.6648, 0.0148], ["N", 0.3365, 0.0061, 0.0146], ["N", 0.1694, 0.1749, 0.0134], ["N", 0.3423, 0.5116, 0.0142], ["N", 0.4978, 0.84, 0.0141], ["N", 0.5027, 0.3374, 0.0136], ["N", 0.6679, 0.6761, 0.0146], ["N", 0.8363, 0.0017, 0.0106], ["N", 0.6682, 0.1703, 0.0139], ["N", 0.8353, 0.5092, 0.0126], ["N", 0.0023, 0.8439, 0.0148], ["N", 0.0023, 0.3421, 0.012], ["Ga", 0.1657, 0.6654, 0.0562], ["Ga", 0.3343, 0.001, 0.0563], ["Ga", 0.1666, 0.1671, 0.0553], ["Ga", 0.3356, 0.5022, 0.0557], ["Ga", 0.4997, 0.8339, 0.0556], ["Ga", 0.5001, 0.3342, 0.0558], ["Ga", 0.6667, 0.6678, 0.0557], ["Ga", 0.8338, 0.9973, 0.0553], ["Ga", 0.6649, 0.1666, 0.0566], ["Ga", 0.8348, 0.5023, 0.055], ["Ga", 0.9994, 0.8346, 0.056], ["Ga", 0.0026, 0.3372, 0.0557], ["N", 0.0, 0.5, 0.0695], ["N", 0.1667, 0.8333, 0.0695], ["N", 0.0, 0.0, 0.0695], ["N", 0.1667, 0.3333, 0.0695], ["N", 0.3333, 0.6667, 0.0695], ["N", 0.3333, 0.1667, 0.0695], ["N", 0.5, 0.5, 0.0695], ["N", 0.6667, 0.8333, 0.0695], ["N", 0.5, 0.0, 0.0695], ["N", 0.6667, 0.3333, 0.0695], ["N", 0.8333, 0.6667, 0.0695], ["N", 0.8333, 0.1667, 0.0695], ["Ga", 0.0, 0.5, 0.1116], ["Ga", 0.1667, 0.8333, 0.1116], ["Ga", 0.0, 0.0, 0.1116], ["Ga", 0.1667, 0.3333, 0.1116], ["Ga", 0.3333, 0.6667, 0.1116], ["Ga", 0.3333, 0.1667, 0.1116], ["Ga", 0.5, 0.5, 0.1116], ["Ga", 0.6667, 0.8333, 0.1116], ["Ga", 0.5, 0.0, 0.1116], ["Ga", 0.6667, 0.3333, 0.1116], ["Ga", 0.8333, 0.6667, 0.1116], ["Ga", 0.8333, 0.1667, 0.1116], ["N", 0.1667, 0.6667, 0.1253], ["N", 0.3333, 1.0, 0.1253], ["N", 0.1667, 0.1667, 0.1253], ["N", 0.3333, 0.5, 0.1253], ["N", 0.5, 0.8333, 0.1253], ["N", 0.5, 0.3333, 0.1253], ["N", 0.6667, 0.6667, 0.1253], ["N", 0.8333, 1.0, 0.1253], ["N", 0.6667, 0.1667, 0.1253], ["N", 0.8333, 0.5, 0.1253], ["N", 0.0, 0.8333, 0.1253], ["N", 1.0, 0.3333, 0.1253], ["Ga", 0.1667, 0.6667, 0.1673], ["Ga", 0.3333, 1.0, 0.1673], ["Ga", 0.1667, 0.1667, 0.1673], ["Ga", 0.3333, 0.5, 0.1673], ["Ga", 0.5, 0.8333, 0.1673], ["Ga", 0.5, 0.3333, 0.1673], ["Ga", 0.6667, 0.6667, 0.1673], ["Ga", 0.8333, 1.0, 0.1673], ["Ga", 0.6667, 0.1667, 0.1673], ["Ga", 0.8333, 0.5, 0.1673], ["Ga", 0.0, 0.8333, 0.1673], ["Ga", 1.0, 0.3333, 0.1673], ["N", 0.0, 0.5, 0.1811], ["N", 0.1667, 0.8333, 0.1811], ["N", 0.0, 0.0, 0.1811], ["N", 0.1667, 0.3333, 0.1811], ["N", 0.3333, 0.6667, 0.1811], ["N", 0.3333, 0.1667, 0.1811], ["N", 0.5, 0.5, 0.1811], ["N", 0.6667, 0.8333, 0.1811], ["N", 0.5, 0.0, 0.1811], ["N", 0.6667, 0.3333, 0.1811], ["N", 0.8333, 0.6667, 0.1811], ["N", 0.8333, 0.1667, 0.1811], ["Ga", 0.0, 0.5, 0.2231], ["Ga", 0.1667, 0.8333, 0.2231], ["Ga", 0.0, 0.0, 0.2231], ["Ga", 0.1667, 0.3333, 0.2231], ["Ga", 0.3333, 0.6667, 0.2231], ["Ga", 0.3333, 0.1667, 0.2231], ["Ga", 0.5, 0.5, 0.2231], ["Ga", 0.6667, 0.8333, 0.2231], ["Ga", 0.5, 0.0, 0.2231], ["Ga", 0.6667, 0.3333, 0.2231], ["Ga", 0.8333, 0.6667, 0.2231], ["Ga", 0.8333, 0.1667, 0.2231], ["N", 0.1667, 0.6667, 0.2369], ["N", 0.3333, 1.0, 0.2369], ["N", 0.1667, 0.1667, 0.2369], ["N", 0.3333, 0.5, 0.2369], ["N", 0.5, 0.8333, 0.2369], ["N", 0.5, 0.3333, 0.2369], ["N", 0.6667, 0.6667, 0.2369], ["N", 0.8333, 1.0, 0.2369], ["N", 0.6667, 0.1667, 0.2369], ["N", 0.8333, 0.5, 0.2369], ["N", 0.0, 0.8333, 0.2369], ["N", 1.0, 0.3333, 0.2369], ["H", 0.3333, 1.0, 0.2588], ["H", 0.1667, 0.1667, 0.2588], ["H", 0.3333, 0.5, 0.2588], ["H", 0.5, 0.8333, 0.2588], ["H", 0.6667, 0.6667, 0.2588], ["H", 0.6667, 0.1667, 0.2588], ["H", 0.8333, 0.5, 0.2588], ["H", 0.0, 0.8333, 0.2588], ["H", 1.0, 0.3333, 0.2588], ["O", 0.9921, 0.4664, 0.6423], ["Sm", 0.5802, 0.0553, 0.8363], ["O", 0.3324, 0.1586, 0.6425], ["Al", 0.3363, 0.0959, 0.781], ["O", 0.2215, 0.9441, 0.9143], ["O", 0.9648, 0.1832, 0.7392], ["O", 0.1981, 0.6254, 0.7512], ["O", 0.8723, 0.5808, 0.6927], ["Sm", 0.157, 0.2459, 0.9294], ["O", 0.5016, 0.7884, 0.8552], ["O", 0.5398, 0.2167, 0.8515], ["O", 0.7256, 0.987, 0.7087], ["Al", 0.3702, 0.791, 0.8767], ["O", 0.9834, 0.2009, 0.9013], ["Sm", 0.6836, 0.2903, 0.7808], ["Sm", 0.7862, 0.3255, 0.6656], ["O", 0.0467, 0.3387, 0.7967], ["Sm", 0.8428, 0.9818, 0.6692], ["O", 0.8672, 0.3127, 0.7075], ["O", 0.1599, 0.6316, 0.8221], ["O", 0.6959, 0.0256, 0.9139], ["O", 0.4651, 0.5926, 0.8066], ["O", 0.1756, 0.7983, 0.6435], ["O", 0.8057, 0.3279, 0.9068], ["O", 0.2413, 0.4572, 0.8474], ["Sm", 0.9313, 0.5891, 0.8211], ["O", 0.0572, 0.2044, 0.6833], ["Al", 0.7003, 0.6256, 0.9391], ["O", 0.9784, 0.5176, 0.9556], ["O", 0.4753, 0.6795, 0.7359], ["O", 0.8451, 0.4898, 0.7627], ["Al", 0.7598, 0.6614, 0.7019], ["O", 0.6718, 0.3192, 0.961], ["O", 0.3002, 0.4434, 0.9073], ["O", 0.7558, 0.5271, 0.9196], ["O", 0.0285, 0.0675, 0.7844], ["O", 0.4432, 0.9548, 0.6435], ["Al", 0.0566, 0.2279, 0.7718], ["Al", 0.02, 0.1123, 0.8734], ["O", 0.6771, 0.1186, 0.7526], ["Al", 0.136, 0.5321, 0.8548], ["O", 0.7316, 0.8013, 0.8381], ["O", 0.8666, 0.6531, 0.8577], ["Al", 0.5248, 0.7004, 0.6582], ["O", 0.393, 0.1845, 0.7472], ["Sm", 0.4192, 0.6005, 0.9381], ["O", 0.686, 0.4125, 0.6372], ["Sm", 0.6751, 0.4102, 0.8767], ["O", 0.2166, 0.3309, 0.6387], ["Al", 0.1799, 0.1802, 0.6598], ["Sm", 0.9905, 0.885, 0.7575], ["O", 0.912, 0.9337, 0.8802], ["Al", 0.2939, 0.1096, 0.7166], ["O", 0.642, 0.7264, 0.6878], ["Al", 0.5344, 0.9761, 0.7706], ["O", 0.2994, 0.6795, 0.9619], ["O", 0.561, 0.21, 0.6766], ["Sm", 0.2451, 0.5376, 0.796], ["Al", 0.8014, 0.1503, 0.7267], ["O", 0.2914, 0.9861, 0.6913], ["O", 0.2022, 0.9224, 0.7751], ["Al", 0.1099, 0.0905, 0.8179], ["O", 0.4823, 0.4282, 0.8633], ["Al", 0.2275, 0.8066, 0.753], ["Sm", 0.4425, 0.4549, 0.7365], ["Al", 0.561, 0.9283, 0.9379], ["O", 0.449, 0.78, 0.6866], ["Al", 0.1902, 0.9907, 0.9477], ["O", 0.2953, 0.1877, 0.8081], ["O", 0.0638, 0.9383, 0.836], ["Sm", 0.3461, 0.0981, 0.878], ["Al", 0.316, 0.7802, 0.6619], ["O", 0.5114, 0.0329, 0.9583], ["Al", 0.5867, 0.8133, 0.7119], ["O", 0.5622, 0.8883, 0.7993], ["O", 0.706, 0.437, 0.8182], ["O", 0.3822, 0.9387, 0.862], ["O", 0.039, 0.0276, 0.6423], ["O", 0.4842, 0.0841, 0.7919], ["Al", 0.8159, 0.1828, 0.8966], ["O", 0.5123, 0.5485, 0.6411], ["O", 0.8334, 0.7285, 0.9626], ["Sm", 0.1452, 0.4401, 0.6675], ["O", 0.1603, 0.8407, 0.9653], ["Al", 0.3124, 0.6487, 0.7188], ["O", 0.1185, 0.0567, 0.7249], ["O", 0.0223, 0.1661, 0.8377], ["O", 0.5984, 0.4889, 0.7045], ["O", 0.8842, 0.7184, 0.7913], ["O", 0.6239, 0.6839, 0.9134], ["Sm", 0.6875, 0.8534, 0.8847], ["Al", 0.8967, 0.8221, 0.85], ["Sm", 0.9774, 0.5297, 0.7267], ["O", 0.305, 0.2479, 0.693], ["O", 0.4044, 0.8819, 0.7449], ["O", 0.7694, 0.2058, 0.8089], ["O", 0.21, 0.3881, 0.9623], ["Al", 0.9166, 0.2516, 0.8305], ["O", 0.2072, 0.2009, 0.8801], ["Al", 0.411, 0.0719, 0.6634], ["O", 0.1984, 0.6509, 0.8838], ["Sm", 0.1764, 0.7159, 0.931], ["Sm", 0.5123, 0.379, 0.6665], ["O", 0.6608, 0.8453, 0.6394], ["Sm", 0.497, 0.4095, 0.8174], ["Al", 0.5112, 0.1891, 0.9446], ["O", 0.2193, 0.323, 0.7528], ["O", 0.2654, 0.4762, 0.7062], ["O", 0.8204, 0.1604, 0.6444], ["O", 0.4303, 0.806, 0.9134], ["Al", 0.3152, 0.395, 0.8729], ["O", 0.3414, 0.6548, 0.6413], ["O", 0.1899, 0.6612, 0.6907], ["Al", 0.7596, 0.592, 0.7683], ["O", 0.5049, 0.2288, 0.9093], ["O", 0.7825, 0.1232, 0.8606], ["Al", 0.1251, 0.223, 0.7192], ["O", 0.8981, 0.8323, 0.6875], ["Sm", 0.0661, 0.7962, 0.6841], ["Al", 0.8157, 0.4272, 0.9369], ["O", 0.542, 0.5221, 0.9608], ["O", 0.7833, 0.7056, 0.7393], ["O", 0.0806, 0.7689, 0.7313], ["O", 0.603, 0.8285, 0.9606], ["O", 0.9583, 0.4116, 0.8489], ["O", 0.5824, 0.4587, 0.7709], ["O", 0.0696, 0.0453, 0.9578], ["Al", 0.5707, 0.7611, 0.8218], ["O", 0.3459, 0.1534, 0.9602]]}, "structure_after_r2scan": {"lattice_angstrom": [[9.567, 5.524, 0.0], [-9.567, 5.524, 0.0], [0.0, 0.0, 46.564]], "sites_fractional": [["Ga", 0.0031, 0.4949, 0.6026], ["Ga", 0.1672, 0.825, 0.6049], ["Ga", 0.0042, 0.9946, 0.6027], ["Ga", 0.1731, 0.3281, 0.5998], ["Ga", 0.3338, 0.6633, 0.6012], ["Ga", 0.3306, 0.1603, 0.6005], ["Ga", 0.4996, 0.509, 0.5992], ["Ga", 0.6694, 0.8323, 0.6014], ["Ga", 0.4989, 0.9921, 0.6033], ["Ga", 0.6682, 0.3426, 0.6031], ["Ga", 0.8187, 0.6382, 0.6034], ["Ga", 0.8346, 0.1685, 0.6053], ["N", 0.168, 0.6632, 0.5887], ["N", 0.332, 0.994, 0.5891], ["N", 0.1664, 0.1588, 0.587], ["N", 0.3308, 0.4994, 0.5863], ["N", 0.5012, 0.8304, 0.5881], ["N", 0.4967, 0.3341, 0.5896], ["N", 0.6729, 0.6679, 0.5874], ["N", 0.8379, 0.0012, 0.59], ["N", 0.6637, 0.1672, 0.5911], ["N", 0.8403, 0.4919, 0.5861], ["N", 0.994, 0.819, 0.592], ["N", 0.0039, 0.3279, 0.589], ["Ga", 0.1663, 0.6661, 0.5471], ["Ga", 0.3329, 0.9982, 0.5471], ["Ga", 0.1663, 0.1655, 0.5458], ["Ga", 0.3326, 0.5004, 0.5454], ["Ga", 0.4999, 0.8332, 0.5466], ["Ga", 0.5, 0.3333, 0.5469], ["Ga", 0.6687, 0.6678, 0.5461], ["Ga", 0.8346, 0.0013, 0.5476], ["Ga", 0.6666, 0.1671, 0.5481], ["Ga", 0.8348, 0.4997, 0.5457], ["Ga", 0.9989, 0.8303, 0.5483], ["Ga", 0.9998, 0.3326, 0.5472], ["N", 0.0, 0.5, 0.533], ["N", 0.1667, 0.8333, 0.533], ["N", 0.0, 0.0, 0.533], ["N", 0.1667, 0.3333, 0.533], ["N", 0.3333, 0.6667, 0.533], ["N", 0.3333, 0.1667, 0.533], ["N", 0.5, 0.5, 0.533], ["N", 0.6667, 0.8333, 0.533], ["N", 0.5, 0.0, 0.533], ["N", 0.6667, 0.3333, 0.533], ["N", 0.8333, 0.6667, 0.533], ["N", 0.8333, 0.1667, 0.533], ["Ga", 0.0, 0.5, 0.491], ["Ga", 0.1667, 0.8333, 0.491], ["Ga", 0.0, 0.0, 0.491], ["Ga", 0.1667, 0.3333, 0.491], ["Ga", 0.3333, 0.6667, 0.491], ["Ga", 0.3333, 0.1667, 0.491], ["Ga", 0.5, 0.5, 0.491], ["Ga", 0.6667, 0.8333, 0.491], ["Ga", 0.5, 0.0, 0.491], ["Ga", 0.6667, 0.3333, 0.491], ["Ga", 0.8333, 0.6667, 0.491], ["Ga", 0.8333, 0.1667, 0.491], ["N", 0.1667, 0.6667, 0.4773], ["N", 0.3333, 1.0, 0.4773], ["N", 0.1667, 0.1667, 0.4773], ["N", 0.3333, 0.5, 0.4773], ["N", 0.5, 0.8333, 0.4773], ["N", 0.5, 0.3333, 0.4773], ["N", 0.6667, 0.6667, 0.4773], ["N", 0.8333, 1.0, 0.4773], ["N", 0.6667, 0.1667, 0.4773], ["N", 0.8333, 0.5, 0.4773], ["N", 0.0, 0.8333, 0.4773], ["N", 1.0, 0.3333, 0.4773], ["Ga", 0.1667, 0.6667, 0.4352], ["Ga", 0.3333, 1.0, 0.4352], ["Ga", 0.1667, 0.1667, 0.4352], ["Ga", 0.3333, 0.5, 0.4352], ["Ga", 0.5, 0.8333, 0.4352], ["Ga", 0.5, 0.3333, 0.4352], ["Ga", 0.6667, 0.6667, 0.4352], ["Ga", 0.8333, 1.0, 0.4352], ["Ga", 0.6667, 0.1667, 0.4352], ["Ga", 0.8333, 0.5, 0.4352], ["Ga", 0.0, 0.8333, 0.4352], ["Ga", 1.0, 0.3333, 0.4352], ["N", 0.0, 0.5, 0.4215], ["N", 0.1667, 0.8333, 0.4215], ["N", 0.0, 0.0, 0.4215], ["N", 0.1667, 0.3333, 0.4215], ["N", 0.3333, 0.6667, 0.4215], ["N", 0.3333, 0.1667, 0.4215], ["N", 0.5, 0.5, 0.4215], ["N", 0.6667, 0.8333, 0.4215], ["N", 0.5, 0.0, 0.4215], ["N", 0.6667, 0.3333, 0.4215], ["N", 0.8333, 0.6667, 0.4215], ["N", 0.8333, 0.1667, 0.4215], ["Ga", 0.0, 0.5, 0.3795], ["Ga", 0.1667, 0.8333, 0.3795], ["Ga", 0.0, 0.0, 0.3795], ["Ga", 0.1667, 0.3333, 0.3795], ["Ga", 0.3333, 0.6667, 0.3795], ["Ga", 0.3333, 0.1667, 0.3795], ["Ga", 0.5, 0.5, 0.3795], ["Ga", 0.6667, 0.8333, 0.3795], ["Ga", 0.5, 0.0, 0.3795], ["Ga", 0.6667, 0.3333, 0.3795], ["Ga", 0.8333, 0.6667, 0.3795], ["Ga", 0.8333, 0.1667, 0.3795], ["N", 0.1667, 0.6667, 0.3657], ["N", 0.3333, 1.0, 0.3657], ["N", 0.1667, 0.1667, 0.3657], ["N", 0.3333, 0.5, 0.3657], ["N", 0.5, 0.8333, 0.3657], ["N", 0.5, 0.3333, 0.3657], ["N", 0.6667, 0.6667, 0.3657], ["N", 0.8333, 1.0, 0.3657], ["N", 0.6667, 0.1667, 0.3657], ["N", 0.8333, 0.5, 0.3657], ["N", 0.0, 0.8333, 0.3657], ["N", 1.0, 0.3333, 0.3657], ["H", 0.3333, 1.0, 0.3438], ["H", 0.1667, 0.1667, 0.3438], ["H", 0.3333, 0.5, 0.3438], ["H", 0.5, 0.8333, 0.3438], ["H", 0.6667, 0.6667, 0.3438], ["H", 0.6667, 0.1667, 0.3438], ["H", 0.8333, 0.5, 0.3438], ["H", 0.0, 0.8333, 0.3438], ["H", 1.0, 0.3333, 0.3438], ["Ga", 0.9951, 0.5044, 0.9971], ["Ga", 0.1628, 0.8318, 0.0046], ["Ga", 0.0048, 0.0018, 0.9976], ["Ga", 0.1747, 0.3437, 0.9998], ["Ga", 0.3265, 0.6718, 0.9995], ["Ga", 0.3317, 0.1686, 0.0008], ["Ga", 0.5072, 0.5046, 0.0002], ["Ga", 0.6557, 0.8288, 0.9989], ["Ga", 0.4953, 1.0, 0.0003], ["Ga", 0.6668, 0.3363, 0.001], ["Ga", 0.8338, 0.6778, 0.9998], ["Ga", 0.8333, 0.1676, 0.0063], ["N", 0.1579, 0.6613, 0.015], ["N", 0.3334, 0.0034, 0.0149], ["N", 0.1671, 0.1722, 0.0137], ["N", 0.3405, 0.51, 0.0137], ["N", 0.4935, 0.8366, 0.0147], ["N", 0.4992, 0.3332, 0.0139], ["N", 0.666, 0.6725, 0.0151], ["N", 0.8328, 0.9985, 0.0113], ["N", 0.6656, 0.167, 0.0142], ["N", 0.8312, 0.5046, 0.0131], ["N", 0.9993, 0.8399, 0.0155], ["N", 0.0001, 0.3382, 0.0123], ["Ga", 0.1657, 0.6651, 0.0561], ["Ga", 0.334, 0.0009, 0.0563], ["Ga", 0.1666, 0.1671, 0.0553], ["Ga", 0.3355, 0.5024, 0.0552], ["Ga", 0.4986, 0.8332, 0.0557], ["Ga", 0.4995, 0.3336, 0.0558], ["Ga", 0.6665, 0.6672, 0.0558], ["Ga", 0.8334, 0.9971, 0.0553], ["Ga", 0.6648, 0.1663, 0.0565], ["Ga", 0.834, 0.5017, 0.0551], ["Ga", 0.9989, 0.834, 0.0563], ["Ga", 0.0022, 0.3365, 0.0556], ["N", 0.0, 0.5, 0.0695], ["N", 0.1667, 0.8333, 0.0695], ["N", 0.0, 0.0, 0.0695], ["N", 0.1667, 0.3333, 0.0695], ["N", 0.3333, 0.6667, 0.0695], ["N", 0.3333, 0.1667, 0.0695], ["N", 0.5, 0.5, 0.0695], ["N", 0.6667, 0.8333, 0.0695], ["N", 0.5, 0.0, 0.0695], ["N", 0.6667, 0.3333, 0.0695], ["N", 0.8333, 0.6667, 0.0695], ["N", 0.8333, 0.1667, 0.0695], ["Ga", 0.0, 0.5, 0.1116], ["Ga", 0.1667, 0.8333, 0.1116], ["Ga", 0.0, 0.0, 0.1116], ["Ga", 0.1667, 0.3333, 0.1116], ["Ga", 0.3333, 0.6667, 0.1116], ["Ga", 0.3333, 0.1667, 0.1116], ["Ga", 0.5, 0.5, 0.1116], ["Ga", 0.6667, 0.8333, 0.1116], ["Ga", 0.5, 0.0, 0.1116], ["Ga", 0.6667, 0.3333, 0.1116], ["Ga", 0.8333, 0.6667, 0.1116], ["Ga", 0.8333, 0.1667, 0.1116], ["N", 0.1667, 0.6667, 0.1253], ["N", 0.3333, 1.0, 0.1253], ["N", 0.1667, 0.1667, 0.1253], ["N", 0.3333, 0.5, 0.1253], ["N", 0.5, 0.8333, 0.1253], ["N", 0.5, 0.3333, 0.1253], ["N", 0.6667, 0.6667, 0.1253], ["N", 0.8333, 1.0, 0.1253], ["N", 0.6667, 0.1667, 0.1253], ["N", 0.8333, 0.5, 0.1253], ["N", 0.0, 0.8333, 0.1253], ["N", 1.0, 0.3333, 0.1253], ["Ga", 0.1667, 0.6667, 0.1673], ["Ga", 0.3333, 1.0, 0.1673], ["Ga", 0.1667, 0.1667, 0.1673], ["Ga", 0.3333, 0.5, 0.1673], ["Ga", 0.5, 0.8333, 0.1673], ["Ga", 0.5, 0.3333, 0.1673], ["Ga", 0.6667, 0.6667, 0.1673], ["Ga", 0.8333, 1.0, 0.1673], ["Ga", 0.6667, 0.1667, 0.1673], ["Ga", 0.8333, 0.5, 0.1673], ["Ga", 0.0, 0.8333, 0.1673], ["Ga", 1.0, 0.3333, 0.1673], ["N", 0.0, 0.5, 0.1811], ["N", 0.1667, 0.8333, 0.1811], ["N", 0.0, 0.0, 0.1811], ["N", 0.1667, 0.3333, 0.1811], ["N", 0.3333, 0.6667, 0.1811], ["N", 0.3333, 0.1667, 0.1811], ["N", 0.5, 0.5, 0.1811], ["N", 0.6667, 0.8333, 0.1811], ["N", 0.5, 0.0, 0.1811], ["N", 0.6667, 0.3333, 0.1811], ["N", 0.8333, 0.6667, 0.1811], ["N", 0.8333, 0.1667, 0.1811], ["Ga", 0.0, 0.5, 0.2231], ["Ga", 0.1667, 0.8333, 0.2231], ["Ga", 0.0, 0.0, 0.2231], ["Ga", 0.1667, 0.3333, 0.2231], ["Ga", 0.3333, 0.6667, 0.2231], ["Ga", 0.3333, 0.1667, 0.2231], ["Ga", 0.5, 0.5, 0.2231], ["Ga", 0.6667, 0.8333, 0.2231], ["Ga", 0.5, 0.0, 0.2231], ["Ga", 0.6667, 0.3333, 0.2231], ["Ga", 0.8333, 0.6667, 0.2231], ["Ga", 0.8333, 0.1667, 0.2231], ["N", 0.1667, 0.6667, 0.2369], ["N", 0.3333, 1.0, 0.2369], ["N", 0.1667, 0.1667, 0.2369], ["N", 0.3333, 0.5, 0.2369], ["N", 0.5, 0.8333, 0.2369], ["N", 0.5, 0.3333, 0.2369], ["N", 0.6667, 0.6667, 0.2369], ["N", 0.8333, 1.0, 0.2369], ["N", 0.6667, 0.1667, 0.2369], ["N", 0.8333, 0.5, 0.2369], ["N", 0.0, 0.8333, 0.2369], ["N", 1.0, 0.3333, 0.2369], ["H", 0.3333, 1.0, 0.2588], ["H", 0.1667, 0.1667, 0.2588], ["H", 0.3333, 0.5, 0.2588], ["H", 0.5, 0.8333, 0.2588], ["H", 0.6667, 0.6667, 0.2588], ["H", 0.6667, 0.1667, 0.2588], ["H", 0.8333, 0.5, 0.2588], ["H", 0.0, 0.8333, 0.2588], ["H", 1.0, 0.3333, 0.2588], ["O", 0.9977, 0.4811, 0.6417], ["Sm", 0.575, 0.0335, 0.8358], ["O", 0.3186, 0.1481, 0.6414], ["Al", 0.329, 0.0749, 0.7808], ["O", 0.2064, 0.9356, 0.9146], ["O", 0.9688, 0.1633, 0.7374], ["O", 0.1985, 0.6246, 0.7529], ["O", 0.8889, 0.5751, 0.6919], ["Sm", 0.1526, 0.2309, 0.9284], ["O", 0.4959, 0.771, 0.8542], ["O", 0.5347, 0.2061, 0.8477], ["O", 0.7372, 0.9586, 0.71], ["Al", 0.3711, 0.7788, 0.8769], ["O", 0.9821, 0.203, 0.8994], ["Sm", 0.6881, 0.2751, 0.7799], ["Sm", 0.7953, 0.3587, 0.6675], ["O", 0.0632, 0.3409, 0.7924], ["Sm", 0.8474, 0.9933, 0.6666], ["O", 0.8493, 0.2868, 0.7086], ["O", 0.1716, 0.6344, 0.8234], ["O", 0.7197, 0.0329, 0.9244], ["O", 0.4806, 0.5802, 0.8072], ["O", 0.1854, 0.8088, 0.6438], ["O", 0.808, 0.3221, 0.9075], ["O", 0.244, 0.4487, 0.8457], ["Sm", 0.9445, 0.6064, 0.8193], ["O", 0.0644, 0.2059, 0.6819], ["Al", 0.6997, 0.6154, 0.9396], ["O", 0.9664, 0.5017, 0.9573], ["O", 0.4814, 0.684, 0.7385], ["O", 0.8527, 0.4868, 0.7629], ["Al", 0.7538, 0.6294, 0.698], ["O", 0.6623, 0.3062, 0.9615], ["O", 0.2974, 0.4312, 0.9058], ["O", 0.7587, 0.52, 0.9204], ["O", 0.0341, 0.0646, 0.7831], ["O", 0.452, 0.9507, 0.6425], ["Al", 0.0719, 0.2245, 0.7688], ["Al", 0.0131, 0.112, 0.872], ["O", 0.674, 0.0878, 0.7523], ["Al", 0.1407, 0.5242, 0.8542], ["O", 0.7358, 0.7996, 0.8391], ["O", 0.8693, 0.6487, 0.8593], ["Al", 0.5169, 0.6963, 0.6579], ["O", 0.3829, 0.1583, 0.7471], ["Sm", 0.4139, 0.5902, 0.9377], ["O", 0.719, 0.4888, 0.6331], ["Sm", 0.6869, 0.4046, 0.8748], ["O", 0.2272, 0.3306, 0.638], ["Al", 0.1801, 0.1761, 0.6583], ["Sm", 0.9706, 0.8746, 0.7553], ["O", 0.9195, 0.935, 0.881], ["Al", 0.3027, 0.1029, 0.7146], ["O", 0.5953, 0.6552, 0.6887], ["Al", 0.5242, 0.9503, 0.7688], ["O", 0.2891, 0.6752, 0.9612], ["O", 0.5741, 0.2282, 0.6547], ["Sm", 0.2715, 0.5547, 0.7955], ["Al", 0.8002, 0.1258, 0.7267], ["O", 0.3272, 0.9992, 0.6893], ["O", 0.1879, 0.9042, 0.7767], ["Al", 0.1033, 0.0724, 0.817], ["O", 0.4808, 0.4134, 0.864], ["Al", 0.2162, 0.798, 0.7533], ["Sm", 0.4551, 0.4566, 0.7316], ["Al", 0.5616, 0.9218, 0.9402], ["O", 0.4643, 0.785, 0.687], ["Al", 0.1814, 0.9809, 0.9484], ["O", 0.2881, 0.1639, 0.8083], ["O", 0.0528, 0.9156, 0.8337], ["Sm", 0.3404, 0.0893, 0.8763], ["Al", 0.3247, 0.7907, 0.6632], ["O", 0.5003, 0.0201, 0.9596], ["Al", 0.5956, 0.7872, 0.7115], ["O", 0.5455, 0.8571, 0.7976], ["O", 0.7185, 0.43, 0.8186], ["O", 0.3712, 0.9198, 0.8621], ["O", 0.0409, 0.022, 0.642], ["O", 0.4784, 0.0618, 0.79], ["Al", 0.8087, 0.1699, 0.9001], ["O", 0.5018, 0.5571, 0.6367], ["O", 0.8336, 0.7195, 0.9629], ["Sm", 0.1548, 0.4484, 0.6668], ["O", 0.1543, 0.8337, 0.9662], ["Al", 0.3268, 0.6734, 0.7203], ["O", 0.117, 0.0298, 0.717], ["O", 0.0132, 0.153, 0.8355], ["O", 0.6181, 0.4418, 0.7], ["O", 0.862, 0.7092, 0.7885], ["O", 0.6249, 0.6738, 0.9146], ["Sm", 0.6849, 0.854, 0.8864], ["Al", 0.8954, 0.817, 0.8523], ["Sm", 0.99, 0.5161, 0.7273], ["O", 0.3087, 0.2478, 0.6932], ["O", 0.3902, 0.8658, 0.7426], ["O", 0.7795, 0.1886, 0.809], ["O", 0.2068, 0.3798, 0.9621], ["Al", 0.9455, 0.265, 0.8236], ["O", 0.1996, 0.1942, 0.877], ["Al", 0.417, 0.0742, 0.6577], ["O", 0.2025, 0.6353, 0.8846], ["Sm", 0.1482, 0.6975, 0.9302], ["Sm", 0.4996, 0.3861, 0.6606], ["O", 0.658, 0.8405, 0.6405], ["Sm", 0.4962, 0.3842, 0.8171], ["Al", 0.503, 0.1748, 0.9446], ["O", 0.2259, 0.3029, 0.7479], ["O", 0.273, 0.4972, 0.707], ["O", 0.8325, 0.1755, 0.6443], ["O", 0.4521, 0.8107, 0.9118], ["Al", 0.3144, 0.3854, 0.8715], ["O", 0.3392, 0.6589, 0.642], ["O", 0.2042, 0.6825, 0.6921], ["Al", 0.7515, 0.5741, 0.7656], ["O", 0.5045, 0.2105, 0.9091], ["O", 0.7422, 0.079, 0.868], ["Al", 0.1277, 0.2018, 0.7165], ["O", 0.8639, 0.7979, 0.6814], ["Sm", 0.068, 0.8088, 0.684], ["Al", 0.8064, 0.4125, 0.9378], ["O", 0.5425, 0.5112, 0.9617], ["O", 0.758, 0.6752, 0.7353], ["O", 0.0704, 0.7589, 0.7319], ["O", 0.5892, 0.8115, 0.9627], ["O", 0.9658, 0.4019, 0.8466], ["O", 0.58, 0.4345, 0.7687], ["O", 0.0611, 0.0337, 0.9594], ["Al", 0.5761, 0.7479, 0.8221], ["O", 0.3391, 0.145, 0.9602]]}, "definitions": "The barrier for holes is the channel's valence edge less the insulator's, and that for electrons is the insulator's conduction edge less the channel's. By our own rule, the glass's valence edge passes over one filled level for every 20 anions, which in oxides usually puts it 0.2 to 0.7 eV under the highest, and with nitrogen can put it further. Its conduction edge passes over up to as many empty levels that are spread over fewer than ten atoms.", "run_times": ["r²SCAN and HSE06 on the channel's crystal in our DFT code (4 atoms): 11 s on 16 vCPUs (Intel Xeon).", "melt, quench and vibrations of the glass with PET-MAD, 6 runs (110 atoms): 822 to 924 s each on 4 vCPUs (Intel Xeon).", "r²SCAN relaxation of the glass in our DFT code, 6 runs (110 atoms): 108 to 467 s each on 16 vCPUs (AMD EPYC, Intel Xeon).", "levels of the glass in our DFT code, once with HSE06 and twice with dielectric-dependent PBE0, 6 runs (110 atoms): 284 to 416 s each on 16 vCPUs (Intel Xeon).", "melt and quench of the insulator on the channel with PET-MAD, 10 runs (297 atoms): 1,193 to 1,898 s each on 16 vCPUs (AMD EPYC).", "r²SCAN relaxation of the stack in our DFT code, 10 runs (387 atoms): 485 to 856 s each on 16 vCPUs (AMD EPYC, Intel Xeon)."]}